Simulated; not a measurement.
{"formula": "Mg2AgIn8", "space_group": "P4/mmm", "property": "optical response and colour of a metal", "method": {"name": "r²SCAN", "program": "dft", "known_error": "In our tests on 21 metals, its reflectance near 633 nm missed the measured one by 4 percentage points in the median, but by 19 to 28 in copper, TiN and AuAl₂, and in an earlier test by 38 in VN."}, "notes": ["The spectrum is that of independent particles, without local fields or spin–orbit coupling. The free electrons' damping isn't calculated, but taken as 0.1 eV. The transitions between bands are smeared by 0.1 eV, and their lifetimes, which would smooth peaks and dips, are left out.", "A reflectance is a flat surface's at normal incidence, and the colour is that of its mirror reflection in daylight. They and ε are means over polarisations. The film is free-standing and has that mean ε, and the sunlight is AM1.5G. The sphere is far smaller than the wavelength, and a value for a range is a mean over photon energy.", "The lowest plasmon is taken as the first energy at which ε₁ rises through zero with an ε₂ under 2, or under 5 if that zero is sharp. The strongest peak of energy loss can lie far higher. Over 8 eV ε₁ often grazes zero, so the plasmon can be many eV wide, and another zero could have counted. Its energy hasn't been tested against measurement."], "structure": {"cell": {"a": 4.596, "c": 12.707}, "sites": [["Mg", "2g", 0, 0, 0.3235], ["Ag", "1a", 0, 0, 0], ["In", "2e", 0, 0.5, 0.5], ["In", "2h", 0.5, 0.5, 0.3133], ["In", "4i", 0, 0.5, 0.1388]], "relaxed_in": "r²SCAN", "starting_structure": "a calculated one from the Alexandria database"}, "values": {"unscreened_plasma_energy_of_free_electrons_eV": 7.64, "least_unscreened_plasma_energy_over_polarisations_eV": 7.26, "polarisation_of_plasmon_and_onset": "none, as they are those of the mean ε", "lowest_plasmon_eV": 11.0, "interband_onset_eV": null, "reflectance_percent": {"450 nm": 88, "550 nm": 87, "633 nm": 87, "650 nm": 87}, "permittivity_at_633_nm": {"ε1": -38, "ε2": 18}, "interband_ε2": {"0.5 eV": 147, "0.75 eV": 97, "1 eV": 63, "1.25 eV": 53, "1.5 eV": 38, "2 eV": 16, "3 eV": 4.8, "5 eV": 1.1}, "plasmonic_quality_−ε1/ε2_at_633_nm": 2.1, "colour_CIELAB": {"L*": 95, "a*": 0, "b*": 0, "C*": 0}, "sunlight_absorbed_by_an_opaque_piece_percent": 13, "daylight_through_a_10_nm_film_percent": 15, "width_of_hyperbolic_range_eV": 0.0, "absorption_of_a_small_sphere_in_water_um2_per_um3": {"400 to 700 nm": 4.7, "700 to 1350 nm": 1.3}, "mean_interband_ε2_from_800_to_2500_nm": 74}, "ground_state": {"method": "r²SCAN", "program": "dft", "energy_above_hull_meV_per_atom": 37, "magnetic_order": "none"}, "notes_on_the_results": {"notes": ["The free electrons' plasma energy is 7.64 eV (7.8 across c and 7.3 along c). With the transitions between bands, the lowest plasmon lies at 11.00 eV, where the mean ε₁ rises through zero and ε₂, with the free electrons' part, is 0.25.", "The mean ε₂ of the transitions between bands is already over 1 at 0.3 eV, the lowest energy that is looked at, so no onset is given. A clear window, in which it stays under 1 just above the plasmon, is looked for only where the plasmon lies under 5 eV.", "At 633 nm, depending on the polarisation, it reflects 88% across c and 86% along c, a contrast of 2 points.", "The absorption of a small sphere of it in water has no strong, clear peak between 0.5 and 5 eV, but rises to 145 μm² per μm³ by 5 eV. The sphere's plasmon needs ε₁ near −3.5 and a small ε₂."]}, "run_times": {"this_property": ["r²SCAN single point with independent-particle optics (11 atoms, 256 k-points, 128-point k-mesh for the optics, 150 bands, k·p interpolation between the k-points): 2.2 min on 4 vCPUs (AMD EPYC)."]}}